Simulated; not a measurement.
{"material": "amorphous Ge₀.₇Si₀.₃O₂ on Ge₇Sn", "family": "amorphous insulators on silicon, germanium and other cubic channels", "design": {"channel": "Ge7Sn", "host": "Ge", "guest": "Si", "share": 0.3, "nitrogen": 0}, "what": "one cell of amorphous Ge₀.₇Si₀.₃O₂", "formula": "Ge26O74Si11", "method": "Quenched from the melt with the learned potential PET-MAD, which also gave the vibrations, and relaxed with its cell in r²SCAN (our DFT code). The gap with vibrations is from one snapshot, so its difference from the gap at rest is noisy. A gap is at Γ. It passes over one filled level for every 20 anions, and up to as many empty ones that are spread over fewer than ten atoms. The optical permittivity is from r²SCAN in VASP.", "check_against_measurements": {"summary": "This method failed its check, against internal photoemission from one group on 12 channels and photoemission from seven groups on silicon. Between channels, a change in the insulator's conduction edge over the channel's valence edge was 0.68 eV off (root mean square), where 0.5 was allowed and predicting no change gives 0.70. A change of insulator was 0.69 eV off for electrons, against 0.64, and 0.87 for holes, against 0.92. Without silica, both were about twice as far off as predicting no change. Against internal photoemission, the conduction edges of insulators other than silica lay 0.5 eV too low on silicon, on average, and 0.5 eV too high on germanium. Barriers for holes were 0.7 eV too high on average, and Al₂O₃'s and HfO₂'s on silicon 0.9 to 2.3 eV too high. Nine of the alloy channels weren't compared, SiGe among them. The channel's gap, which the barrier for electrons subtracts, is unchecked, as are the density, the permittivity and the bonds.", "properties": {}}, "caveats": ["By our own rule, a cell is partly crystallised if its cations' strongest Bragg peak is over half a perfect crystal's. Glassy ones have 0.15 to 0.4 of it, and some lie between.", "The hybrid's gaps of these glasses can miss those of real films by about 2 eV either way. Silica's is 9.9 eV against a measured 8.9 (Afanas'ev and Stesmans, 2000)."], "quench_ps": 13.8, "partly_crystallised": false, "density_g_cm3": 3.032, "optical_permittivity_zz": 2.283, "gap_ev": {"r2scan": 4.429, "hse06": 5.652, "dielectric_dependent_pbe0": 8.479, "dielectric_dependent_pbe0_with_vibrations": 8.166}, "cations": {"Ge": {"anions_around": 4.0, "median_bond_angstrom": 1.745}, "Si": {"anions_around": 4.0, "median_bond_angstrom": 1.624}}, "largest_force_left_ev_angstrom": 0.032, "structure_from_learned_potential": {"lattice_angstrom": [[12.22, 0.0, 0.0], [0.0, 12.22, 0.0], [0.0, 0.0, 12.22]], "sites_fractional": [["Ge", 0.6729, 0.9891, 0.4719], ["O", 0.4539, 0.9264, 0.2873], ["O", 0.2138, 0.1458, 0.5737], ["Si", 0.023, 0.1035, 0.3697], ["Si", 0.1135, 0.0009, 0.1731], ["Si", 0.0034, 0.7819, 0.6301], ["Si", 0.686, 0.6385, 0.7591], ["O", 0.9834, 0.4496, 0.7016], ["O", 0.3902, 0.8507, 0.8514], ["O", 0.2394, 0.981, 0.212], ["O", 0.2669, 0.8853, 0.4135], ["O", 0.0701, 0.8988, 0.0997], ["Ge", 0.7582, 0.2333, 0.1093], ["O", 0.9584, 0.5962, 0.3202], ["Ge", 0.0824, 0.0992, 0.6115], ["O", 0.5991, 0.5433, 0.7294], ["O", 0.5624, 0.0452, 0.1199], ["O", 0.6202, 0.1771, 0.7042], ["O", 0.2706, 0.7035, 0.5589], ["O", 0.0201, 0.0509, 0.4921], ["Si", 0.3553, 0.2976, 0.9173], ["O", 0.3491, 0.1095, 0.3856], ["O", 0.1189, 0.5407, 0.4724], ["O", 0.4374, 0.6873, 0.9822], ["O", 0.6557, 0.6932, 0.093], ["O", 0.9519, 0.6854, 0.5543], ["Ge", 0.8594, 0.4527, 0.7729], ["O", 0.9584, 0.4832, 0.1065], ["Ge", 0.1251, 0.2023, 0.9947], ["O", 0.2307, 0.7306, 0.9175], ["Si", 0.6473, 0.0337, 0.0161], ["O", 0.6435, 0.0505, 0.3483], ["O", 0.2639, 0.2132, 0.9635], ["O", 0.8599, 0.0621, 0.7713], ["Ge", 0.5923, 0.0514, 0.7636], ["Ge", 0.581, 0.9739, 0.2431], ["O", 0.7378, 0.2241, 0.2495], ["Ge", 0.3268, 0.9795, 0.325], ["Ge", 0.5537, 0.4898, 0.6059], ["O", 0.5067, 0.3588, 0.6349], ["O", 0.8647, 0.3871, 0.2918], ["O", 0.6432, 0.6927, 0.8718], ["O", 0.8857, 0.4096, 0.9071], ["Ge", 0.2088, 0.4572, 0.7974], ["O", 0.4112, 0.2461, 0.8074], ["O", 0.9637, 0.9261, 0.9161], ["Ge", 0.9796, 0.5819, 0.4633], ["Ge", 0.6152, 0.8381, 0.6088], ["O", 0.8076, 0.5851, 0.7782], ["O", 0.4472, 0.5706, 0.5579], ["O", 0.158, 0.3297, 0.7555], ["Ge", 0.246, 0.1928, 0.4403], ["Ge", 0.8188, 0.976, 0.6665], ["O", 0.1339, 0.175, 0.3539], ["Ge", 0.5379, 0.2849, 0.7525], ["O", 0.2716, 0.3356, 0.4284], ["O", 0.0648, 0.7367, 0.7397], ["Ge", 0.775, 0.4069, 0.538], ["O", 0.4527, 0.3187, 0.0055], ["O", 0.6594, 0.3224, 0.0642], ["O", 0.5622, 0.979, 0.5627], ["O", 0.5682, 0.5043, 0.0055], ["Si", 0.3583, 0.7264, 0.8828], ["Ge", 0.3398, 0.613, 0.6417], ["O", 0.0384, 0.151, 0.8941], ["O", 0.8915, 0.4768, 0.5004], ["O", 0.9197, 0.1808, 0.35], ["O", 0.684, 0.9385, 0.7245], ["O", 0.1099, 0.1161, 0.1064], ["Ge", 0.9709, 0.471, 0.2486], ["Ge", 0.989, 0.0361, 0.8303], ["O", 0.7881, 0.0434, 0.5437], ["O", 0.3079, 0.4204, 0.892], ["O", 0.4828, 0.8, 0.6508], ["O", 0.9968, 0.2016, 0.6677], ["O", 0.6927, 0.728, 0.6634], ["Ge", 0.7244, 0.8183, 0.0983], ["O", 0.6086, 0.3524, 0.8569], ["Ge", 0.2319, 0.8383, 0.5419], ["Ge", 0.5741, 0.6436, 0.9864], ["O", 0.3731, 0.647, 0.777], ["Ge", 0.1042, 0.6863, 0.8684], ["O", 0.7768, 0.3754, 0.6804], ["Ge", 0.1455, 0.4076, 0.4231], ["O", 0.0769, 0.3367, 0.005], ["O", 0.0299, 0.009, 0.2771], ["O", 0.7554, 0.1043, 0.0486], ["O", 0.7681, 0.2888, 0.4585], ["Si", 0.9782, 0.8445, 0.0202], ["O", 0.6798, 0.8716, 0.2238], ["O", 0.901, 0.861, 0.6621], ["Si", 0.9513, 0.3802, 0.02], ["O", 0.455, 0.027, 0.7436], ["O", 0.2813, 0.9191, 0.6482], ["O", 0.6952, 0.8446, 0.4861], ["O", 0.8887, 0.2792, 0.0787], ["O", 0.8665, 0.8198, 0.0885], ["O", 0.2525, 0.5031, 0.6684], ["O", 0.1141, 0.544, 0.8616], ["Ge", 0.0526, 0.3323, 0.659], ["O", 0.0956, 0.4083, 0.288], ["O", 0.5975, 0.0797, 0.9039], ["Ge", 0.4021, 0.8996, 0.7185], ["O", 0.6588, 0.4864, 0.51], ["O", 0.0144, 0.726, 0.9706], ["O", 0.0785, 0.0049, 0.7202], ["Si", 0.5713, 0.3749, 0.983], ["O", 0.0709, 0.328, 0.517], ["O", 0.6782, 0.9065, 0.9952], ["Si", 0.8242, 0.2705, 0.3389], ["O", 0.0907, 0.8444, 0.552]]}, "structure_after_r2scan": {"lattice_angstrom": [[12.184, 0.093, -0.119], [0.093, 12.851, -0.112], [-0.119, -0.112, 11.827]], "sites_fractional": [["Ge", 0.658, 0.0057, 0.505], ["O", 0.4639, 0.9195, 0.2835], ["O", 0.2276, 0.142, 0.5748], ["Si", 0.0283, 0.0932, 0.3658], ["Si", 0.122, 0.0038, 0.167], ["Si", 0.0215, 0.7655, 0.6142], ["Si", 0.6915, 0.6198, 0.7448], ["O", 0.9811, 0.4213, 0.6985], ["O", 0.3223, 0.8543, 0.8256], ["O", 0.2534, 0.9979, 0.1927], ["O", 0.2612, 0.8744, 0.3751], ["O", 0.09, 0.9038, 0.0892], ["Ge", 0.721, 0.261, 0.1067], ["O", 0.9556, 0.5623, 0.3188], ["Ge", 0.1017, 0.0905, 0.6126], ["O", 0.6064, 0.5283, 0.7177], ["O", 0.5608, 0.0358, 0.1226], ["O", 0.5992, 0.2058, 0.7702], ["O", 0.2986, 0.7029, 0.5283], ["O", 0.0282, 0.0483, 0.493], ["Si", 0.3389, 0.3347, 0.9625], ["O", 0.3565, 0.0936, 0.3845], ["O", 0.11, 0.5008, 0.4816], ["O", 0.4552, 0.7347, 0.9568], ["O", 0.6593, 0.7525, 0.0775], ["O", 0.9695, 0.6654, 0.5477], ["Ge", 0.8545, 0.4408, 0.7606], ["O", 0.9547, 0.4558, 0.099], ["Ge", 0.1266, 0.1968, 0.0015], ["O", 0.249, 0.6841, 0.9037], ["Si", 0.6343, 0.0499, 0.0091], ["O", 0.6237, 0.0555, 0.373], ["O", 0.2546, 0.2552, 0.0198], ["O", 0.896, 0.047, 0.7594], ["Ge", 0.5463, 0.0818, 0.7572], ["Ge", 0.5892, 0.9772, 0.2535], ["O", 0.7297, 0.2139, 0.2438], ["Ge", 0.335, 0.9728, 0.312], ["Ge", 0.5405, 0.467, 0.6042], ["O", 0.4752, 0.3649, 0.6693], ["O", 0.8681, 0.3616, 0.2915], ["O", 0.6629, 0.6762, 0.8632], ["O", 0.8607, 0.4077, 0.9015], ["Ge", 0.1972, 0.4673, 0.7949], ["O", 0.4002, 0.2676, 0.8638], ["O", 0.9826, 0.9129, 0.9014], ["Ge", 0.9741, 0.5528, 0.4675], ["Ge", 0.6326, 0.8297, 0.6457], ["O", 0.8156, 0.5713, 0.7531], ["O", 0.4384, 0.5464, 0.5474], ["O", 0.1801, 0.3444, 0.7312], ["Ge", 0.2545, 0.178, 0.4357], ["Ge", 0.8409, 0.9548, 0.6655], ["O", 0.1369, 0.1636, 0.3503], ["Ge", 0.5168, 0.3129, 0.7984], ["O", 0.2701, 0.3152, 0.4301], ["O", 0.0854, 0.7343, 0.7314], ["Ge", 0.7642, 0.3863, 0.5308], ["O", 0.4335, 0.3804, 0.0497], ["O", 0.6461, 0.3772, 0.1068], ["O", 0.5779, 0.0558, 0.6148], ["O", 0.5599, 0.554, 0.0382], ["Si", 0.3598, 0.7362, 0.8595], ["Ge", 0.3443, 0.6157, 0.6295], ["O", 0.1106, 0.1083, 0.8895], ["O", 0.8597, 0.4827, 0.5084], ["O", 0.9198, 0.1595, 0.3348], ["O", 0.7235, 0.9062, 0.728], ["O", 0.0942, 0.1184, 0.1138], ["Ge", 0.9691, 0.4438, 0.2442], ["Ge", 0.0242, 0.0181, 0.8243], ["O", 0.7977, 0.0187, 0.5413], ["O", 0.2844, 0.4397, 0.909], ["O", 0.5085, 0.8505, 0.7111], ["O", 0.0268, 0.1884, 0.6862], ["O", 0.6806, 0.7025, 0.6435], ["Ge", 0.7481, 0.8568, 0.1005], ["O", 0.5843, 0.3968, 0.8929], ["Ge", 0.2447, 0.8271, 0.51], ["Ge", 0.5831, 0.6765, 0.9828], ["O", 0.406, 0.6708, 0.7502], ["Ge", 0.1109, 0.6765, 0.8621], ["O", 0.7666, 0.362, 0.6774], ["Ge", 0.1397, 0.3773, 0.4199], ["O", 0.0419, 0.3039, 0.9712], ["O", 0.044, 0.9976, 0.2765], ["O", 0.6675, 0.1715, 0.0102], ["O", 0.7815, 0.2684, 0.4593], ["Si", 0.997, 0.8442, 0.0145], ["O", 0.7056, 0.8962, 0.2366], ["O", 0.9217, 0.8453, 0.6394], ["Si", 0.9288, 0.3616, 0.0079], ["O", 0.4056, 0.0529, 0.7508], ["O", 0.3109, 0.9209, 0.5929], ["O", 0.6298, 0.871, 0.5054], ["O", 0.8561, 0.2741, 0.0656], ["O", 0.8867, 0.8263, 0.0868], ["O", 0.2411, 0.54, 0.6815], ["O", 0.0888, 0.5422, 0.8527], ["Ge", 0.0601, 0.315, 0.6556], ["O", 0.0963, 0.3836, 0.2781], ["O", 0.5765, 0.0239, 0.888], ["Ge", 0.3851, 0.922, 0.7191], ["O", 0.6314, 0.4324, 0.4979], ["O", 0.0352, 0.7286, 0.9722], ["O", 0.1086, 0.9877, 0.7075], ["Si", 0.5538, 0.4286, 0.0228], ["O", 0.0554, 0.3033, 0.5071], ["O", 0.7367, 0.9677, 0.0174], ["Si", 0.827, 0.2494, 0.3322], ["O", 0.1054, 0.8209, 0.5304]]}, "run_times": ["r²SCAN and HSE06 on the channel's crystal in our DFT code (8 atoms): 55 s on 16 vCPUs (Intel Xeon).", "melt, quench and vibrations of the glass with PET-MAD, 6 runs (111 atoms): 1,515 to 1,641 s each on 4 vCPUs (AMD EPYC).", "r²SCAN relaxation of the glass in our DFT code, 6 runs (111 atoms): 100 to 684 s each on 16 vCPUs (AMD EPYC).", "levels of the glass in our DFT code, once with HSE06 and twice with dielectric-dependent PBE0, 6 runs (111 atoms): 326 to 715 s each on 16 vCPUs (AMD EPYC, Intel Xeon).", "melt and quench of the insulator on the channel with PET-MAD, 10 runs (254 atoms): 689 to 1,844 s each on 16 vCPUs (AMD EPYC, Intel Xeon).", "r²SCAN relaxation of the stack in our DFT code, 10 runs (254 atoms): 304 to 1,324 s each on 16 vCPUs (AMD EPYC, Intel Xeon)."]}